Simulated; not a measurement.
{"material": "amorphous SiO₂/largely crystalline HfO₂ with an oxide layer of 50% Dy and 50% Sn", "family": "dipole layers between amorphous silica and largely crystalline hafnia", "design": {"dopant": "Sn", "codopant": "Dy", "share": 50}, "added_cations_1e14_per_cm2": {"Dy": 3.63, "Sn": 3.63}, "method": "Learned potentials made this structure. NEP89 quenched the two films, and PET-MAD relaxed them, and then, with every mass set to 25 u, melted the middle of the stack at 5000 K, held it at 3200 K for 4.5 ps, cooled it to 1400 K in 9 ps and then to 100 K, and relaxed it. r²SCAN in our DFT code at 500 eV (PAW, Γ point, dipole correction) then relaxed it for up to 12 steps, towards 0.12 eV/Å. Atoms tagged 0 stayed where the potentials put them, and those tagged 2 moved as one body. The undoped stacks' and crystalline oxides' values were calculated beforehand in our DFT code, with the same PAW files. A threshold shift is the vacuum step of a blank, which is the same stack with a layer of HfO₂, less this stack's. The learned potential is poor for open 4f shells, so it melted Y in place of Dy, and only the DFT relaxation tells the two apart. There Dy is trivalent, with its 4f electrons held in the core, so their levels are left out of the gap.", "check_against_measurements": "This method missed its check: for six elements, differences between mean shifts were 0.32 V off, where 0.25 was allowed and predicting no change gives 0.44. That supports a large change's direction, and not its size. The other quantities are unchecked. Measured with Dy alone, in other stacks: about −0.25 V from a 1 nm cap, of which an unknown share reached the interface (Van Elshocht et al., Journal of Vacuum Science and Technology B 27, 209, 2009). No measured shift was compared for Sn.", "limits": "There is no silicon channel, gate metal or fixed charge, and the layer was put at the interface by hand. The potentials have no explicit long-range electrostatics. PET-MAD's energies favour large dipoles more than r²SCAN's do, so it probably exaggerates differences between layers. The slab's free faces can set its gap. The melt's height is fixed by an assumed volume for each oxide, which the added thickness mostly repeats.", "note": "This is one small glass. Its step scatters from glass to glass by 0.6 to 1.2 V, depending on the layer, so only the mean of many is a prediction. A state's shares are as our DFT code divides it among the atoms, and another division would give other shares.", "caution": "Some of these results are doubtful; see the notes after them.", "zero_of_the_shifts": "The blank only adds HfO₂ to HfO₂, which should shift nothing, yet its vacuum step lies 0.26 ± 0.05 V from that of the stack with no layer, for an unknown cause. So the zero of these shifts is unsure by about that much, and those from the blank were mostly more negative than the measured ones. This layer's mean shift is negative from the blank and positive from the stack with no layer, so the calculation doesn't show which way it moves a threshold.", "threshold_shift_of_all_cells_V": {"mean": -0.231, "standard_error": 0.069, "cells": 121, "mean_from_the_stack_with_no_layer": 0.03}, "r2SCAN": {"vacuum_step_hafnia_less_silica_eV": -0.817, "slab_gap_eV": 3.117, "highest_filled_state_shares": {"O": 0.95, "Si": 0.0, "Hf": 0.04, "Dy": 0.0, "Sn": 0.01}, "lowest_empty_state_shares": {"O": 0.58, "Si": 0.06, "Hf": 0.02, "Dy": 0.03, "Sn": 0.32}, "threshold_shift_V": -1.569, "largest_force_left_eV_per_angstrom": 0.728, "dopants": {"Dy": {"effective_coordination_number": 4.91, "oxygen_bond_angstrom": 2.256, "share_of_its_oxygens_on_Si": 0.8, "share_of_its_oxygens_on_Hf": 0.4}, "Sn": {"effective_coordination_number": 5.48, "oxygen_bond_angstrom": 2.054, "share_of_its_oxygens_on_Si": 0.38, "share_of_its_oxygens_on_Hf": 0.71}}, "Si_O_Si_bridges": 38, "oxygens_on_one_Si": 21, "O_O_bonds": 0}, "structure_from_the_learned_potentials": {"cell_angstrom": [10.5, 10.5, 29.0], "elements": "O Si Si Si O O O Si O O O Si Si O Si O Si Si Si O Si O O Si O O O Si Si O O O O O Si O O Si O O Si O O O O Si O O Si O O O O Si O Si O O O Si Si O O Si O O O O O O O O Hf O O Hf O O O O Hf O O Hf Hf O Hf O O O Hf O Hf O O O O O Hf O Hf O O O Hf O O Hf O O Hf Hf O O Hf O O O O Hf Hf O O O O Hf O Hf O O Hf O O O Hf O O O Hf O Hf O O Hf O O Dy O Dy O O O O Sn O Sn O Dy Sn O O O Sn O O Dy", "tags": "1110001111100100011011100101100111000101100000110010101100000111001000012121221112122112221111122121211122121111212222112211112222121122222211211111111111111111111111", "positions_angstrom": [[5.641, 0.687, 9.887], [4.045, 4.282, 11.404], [6.38, 7.406, 9.088], [1.159, 3.825, 5.901], [6.919, 7.622, 5.916], [6.469, 1.469, 6.138], [10.146, 3.937, 9.759], [9.477, 2.615, 10.468], [0.332, 0.976, 15.386], [8.041, 0.58, 14.18], [2.015, 0.045, 13.062], [8.874, 3.632, 6.226], [10.361, 4.846, 8.401], [1.722, 0.357, 18.062], [3.841, 4.795, 5.704], [1.033, 4.197, 7.487], [7.846, 0.888, 6.815], [7.281, 0.856, 9.951], [4.652, 9.898, 9.859], [4.77, 3.497, 5.305], [6.886, 5.763, 11.659], [10.078, 1.168, 10.0], [0.582, 5.974, 13.121], [8.081, 8.376, 6.8], [1.217, 0.791, 8.137], [8.223, 4.875, 11.85], [1.856, 8.238, 7.318], [1.017, 6.78, 17.136], [0.5, 10.491, 9.337], [8.982, 2.022, 6.519], [10.392, 9.069, 8.77], [5.512, 4.927, 11.739], [5.456, 8.484, 9.867], [6.834, 6.934, 12.839], [2.26, 1.358, 7.035], [3.602, 4.779, 7.304], [3.718, 9.927, 8.528], [0.854, 2.563, 15.63], [2.317, 4.683, 5.112], [7.871, 2.369, 10.33], [6.58, 0.765, 14.916], [7.567, 8.204, 8.36], [1.594, 2.268, 5.886], [10.159, 4.002, 5.274], [4.715, 6.122, 5.383], [6.066, 3.047, 6.188], [3.832, 2.923, 12.21], [7.775, 10.323, 11.091], [0.318, 7.854, 7.794], [0.245, 6.421, 8.567], [1.367, 10.016, 10.598], [8.157, 9.908, 6.259], [5.573, 0.022, 13.824], [4.162, 3.597, 8.246], [9.944, 2.707, 12.073], [2.194, 6.475, 12.783], [7.372, 3.883, 5.664], [3.384, 2.216, 7.847], [7.768, 0.681, 8.401], [3.17, 9.232, 7.152], [5.41, 7.195, 6.393], [4.002, 4.004, 9.788], [7.007, 6.438, 10.195], [2.321, 9.545, 11.815], [5.585, 6.609, 7.908], [2.811, 0.039, 6.258], [3.831, 9.872, 11.265], [9.612, 7.793, 6.673], [8.996, 4.578, 7.549], [4.389, 8.449, 6.461], [5.712, 3.369, 7.76], [3.026, 6.731, 14.111], [4.262, 0.026, 23.459], [0.524, 6.956, 18.756], [5.734, 0.027, 22.074], [5.58, 0.986, 18.677], [2.969, 8.783, 23.831], [8.254, 7.025, 21.88], [0.305, 3.048, 17.11], [9.288, 8.765, 20.179], [8.679, 0.103, 19.666], [8.257, 3.526, 21.881], [4.282, 5.765, 19.93], [4.262, 3.526, 23.462], [6.846, 5.279, 22.366], [7.817, 7.244, 18.328], [9.111, 4.399, 16.623], [5.729, 7.027, 22.072], [0.163, 1.776, 23.882], [0.162, 8.778, 23.885], [3.884, 3.692, 19.83], [2.023, 8.817, 20.25], [7.899, 3.399, 19.542], [9.507, 4.609, 18.813], [7.75, 3.005, 17.457], [3.008, 0.027, 21.874], [5.41, 8.775, 23.887], [4.272, 1.719, 20.089], [9.514, 3.526, 23.462], [1.726, 5.605, 16.187], [1.595, 5.281, 22.36], [1.571, 1.78, 20.323], [5.123, 4.903, 14.934], [4.789, 2.059, 17.232], [1.599, 1.778, 22.359], [0.478, 7.03, 22.069], [7.124, 5.266, 16.685], [6.849, 1.776, 22.367], [7.075, 1.603, 20.185], [9.53, 2.048, 19.577], [5.957, 5.931, 18.718], [6.626, 6.288, 14.859], [5.734, 3.527, 22.075], [5.854, 3.72, 19.123], [1.598, 8.779, 22.358], [0.483, 0.028, 22.068], [0.16, 5.278, 23.885], [5.407, 5.278, 23.888], [9.523, 9.024, 13.287], [0.713, 3.311, 19.213], [9.512, 7.027, 23.462], [8.26, 0.02, 21.882], [5.286, 7.482, 15.759], [6.47, 0.013, 16.363], [4.312, 10.029, 18.752], [6.67, 8.626, 17.207], [3.006, 3.529, 21.878], [9.516, 0.024, 23.461], [8.22, 5.279, 23.836], [8.223, 1.779, 23.837], [0.472, 10.124, 16.897], [2.966, 5.283, 23.831], [7.406, 5.412, 20.198], [9.325, 10.203, 17.798], [6.847, 8.777, 22.365], [3.002, 7.036, 21.876], [0.481, 3.529, 22.07], [2.97, 1.78, 23.831], [4.259, 7.029, 23.46], [5.41, 1.776, 23.888], [9.116, 6.891, 19.714], [2.53, 3.455, 18.503], [8.22, 8.776, 23.838], [2.544, 6.933, 19.664], [1.62, 5.145, 20.263], [8.602, 5.384, 14.556], [10.115, 0.546, 13.294], [0.737, 8.232, 16.233], [3.787, 1.566, 13.77], [2.312, 2.607, 15.025], [6.978, 9.911, 18.865], [6.035, 2.309, 14.886], [4.579, 5.048, 17.402], [3.654, 6.171, 15.963], [2.872, 5.39, 11.77], [5.765, 3.582, 16.506], [2.662, 7.217, 17.666], [7.301, 9.282, 12.907], [9.698, 4.459, 13.104], [9.959, 6.186, 16.659], [10.156, 3.422, 14.82], [7.765, 7.959, 15.418], [2.775, 0.205, 19.748], [2.064, 7.951, 12.053], [5.331, 7.703, 18.309], [9.805, 7.38, 14.711]]}, "structure_after_r2SCAN": {"cell_angstrom": [10.5, 10.5, 29.0], "elements": "O Si Si Si O O O Si O O O Si Si O Si O Si Si Si O Si O O Si O O O Si Si O O O O O Si O O Si O O Si O O O O Si O O Si O O O O Si O Si O O O Si Si O O Si O O O O O O O O Hf O O Hf O O O O Hf O O Hf Hf O Hf O O O Hf O Hf O O O O O Hf O Hf O O O Hf O O Hf O O Hf Hf O O Hf O O O O Hf Hf O O O O Hf O Hf O O Hf O O O Hf O O O Hf O Hf O O Hf O O Dy O Dy O O O O Sn O Sn O Dy Sn O O O Sn O O Dy", "tags": "1110001111100100011011100101100111000101100000110010101100000111001000012121221112122112221111122121211122121111212222112211112222121122222211211111111111111111111111", "positions_angstrom": [[5.655, 0.692, 9.864], [4.074, 4.166, 11.396], [6.382, 7.402, 9.072], [1.159, 3.825, 5.901], [6.919, 7.622, 5.916], [6.469, 1.469, 6.138], [10.15, 3.954, 9.743], [9.429, 2.641, 10.404], [0.548, 1.08, 14.858], [8.332, 0.545, 13.923], [2.147, -0.135, 13.104], [8.874, 3.632, 6.226], [10.361, 4.846, 8.401], [2.162, 0.186, 17.429], [3.841, 4.795, 5.704], [1.033, 4.197, 7.487], [7.846, 0.888, 6.815], [7.287, 0.867, 9.94], [4.686, 9.901, 9.828], [4.77, 3.497, 5.305], [6.872, 5.698, 11.557], [10.023, 1.195, 9.923], [0.574, 6.01, 12.84], [8.081, 8.376, 6.8], [1.217, 0.791, 8.137], [8.225, 4.834, 11.716], [1.856, 8.238, 7.318], [1.047, 6.844, 16.888], [0.471, 10.504, 9.324], [8.982, 2.022, 6.519], [10.392, 9.069, 8.77], [5.532, 4.835, 11.659], [5.481, 8.484, 9.864], [6.817, 6.896, 12.684], [2.26, 1.358, 7.035], [3.602, 4.779, 7.304], [3.718, 9.927, 8.528], [1.015, 2.629, 15.254], [2.317, 4.683, 5.112], [7.828, 2.402, 10.282], [6.942, 0.96, 14.685], [7.567, 8.204, 8.36], [1.594, 2.268, 5.886], [10.159, 4.002, 5.274], [4.715, 6.122, 5.383], [6.066, 3.047, 6.188], [3.911, 2.797, 12.191], [7.846, 10.343, 11.037], [0.318, 7.854, 7.794], [0.245, 6.421, 8.567], [1.239, 10.124, 10.709], [8.157, 9.908, 6.259], [5.809, 0.22, 13.717], [4.162, 3.597, 8.246], [9.956, 2.714, 11.965], [2.177, 6.444, 12.572], [7.372, 3.883, 5.664], [3.384, 2.216, 7.847], [7.768, 0.681, 8.401], [3.17, 9.232, 7.152], [5.41, 7.195, 6.393], [3.98, 3.937, 9.782], [7.0, 6.368, 10.102], [2.355, 9.489, 11.75], [5.585, 6.609, 7.908], [2.811, 0.039, 6.258], [3.82, 9.892, 11.189], [9.612, 7.793, 6.673], [8.996, 4.578, 7.549], [4.389, 8.449, 6.461], [5.712, 3.369, 7.76], [2.945, 6.816, 13.923], [4.652, -0.091, 22.882], [0.842, 6.925, 18.517], [6.124, -0.09, 21.498], [6.042, 1.163, 17.925], [3.359, 8.666, 23.255], [8.644, 6.908, 21.303], [0.468, 2.956, 16.754], [9.492, 8.664, 19.496], [8.987, 0.062, 19.157], [8.648, 3.409, 21.304], [4.699, 5.385, 19.694], [4.652, 3.409, 22.885], [7.236, 5.162, 21.789], [7.508, 7.334, 17.979], [9.402, 4.422, 16.334], [6.119, 6.91, 21.495], [0.553, 1.659, 23.306], [0.552, 8.66, 23.308], [4.046, 3.514, 19.248], [2.553, 8.736, 19.645], [8.271, 3.321, 19.071], [9.86, 4.592, 18.458], [8.221, 2.98, 17.062], [3.399, -0.09, 21.297], [5.8, 8.658, 23.311], [4.628, 1.515, 19.361], [9.904, 3.409, 22.886], [1.425, 5.554, 15.909], [1.986, 5.164, 21.784], [2.013, 1.644, 19.745], [5.104, 4.978, 14.599], [4.907, 1.946, 16.341], [1.989, 1.661, 21.782], [0.868, 6.912, 21.493], [7.188, 5.183, 16.396], [7.239, 1.659, 21.791], [7.397, 1.578, 19.634], [9.884, 2.001, 19.211], [6.084, 5.821, 18.327], [6.707, 6.371, 14.711], [6.124, 3.41, 21.498], [6.072, 3.451, 18.332], [1.988, 8.662, 21.781], [0.873, -0.089, 21.492], [0.551, 5.161, 23.308], [5.797, 5.161, 23.311], [9.629, 8.953, 13.007], [1.044, 3.23, 18.766], [9.902, 6.91, 22.885], [8.65, -0.097, 21.305], [5.294, 7.4, 15.72], [6.821, 0.187, 16.136], [4.777, 10.036, 17.768], [6.235, 8.742, 17.112], [3.397, 3.412, 21.301], [9.907, -0.093, 22.884], [8.61, 5.162, 23.259], [8.613, 1.662, 23.26], [0.747, 10.198, 16.334], [3.357, 5.166, 23.254], [7.625, 5.263, 19.613], [9.684, 10.397, 17.322], [7.238, 8.66, 21.788], [3.392, 6.919, 21.299], [0.872, 3.412, 21.493], [3.36, 1.662, 23.254], [4.649, 6.911, 22.883], [5.801, 1.659, 23.311], [9.27, 6.839, 18.942], [2.766, 3.184, 17.855], [8.61, 8.659, 23.261], [3.17, 6.865, 19.114], [2.144, 4.926, 19.65], [8.726, 5.46, 14.402], [10.251, 0.475, 12.825], [0.798, 8.249, 15.916], [3.845, 1.424, 13.758], [2.491, 2.809, 14.753], [7.205, 9.938, 18.499], [6.777, 2.584, 14.588], [4.529, 5.0, 17.103], [3.558, 6.022, 15.633], [2.89, 5.268, 11.719], [5.816, 3.651, 16.051], [2.751, 7.185, 17.1], [7.4, 9.247, 12.865], [9.723, 4.501, 12.91], [9.773, 6.488, 16.724], [10.322, 3.543, 14.548], [7.72, 8.081, 14.974], [3.23, 0.066, 19.091], [2.135, 7.876, 11.759], [5.011, 7.532, 18.424], [9.826, 7.431, 14.501]]}, "notes_on_the_results": {"known_limit": "Where our DFT code holds a lanthanide's 4f shell in the core, it uses pslibrary's PAW files with an added f projector. That projector was set by agreement with VASP, so a repeat in VASP isn't wholly independent. "}, "run_times": ["melt and quench of 2 cells with the learned potential PET-MAD, 64 runs (166 atoms): 2,540 to 7,335 s each on 4 vCPUs (AMD EPYC, Intel Xeon).", "r²SCAN relaxation in our DFT code, 127 runs (166 atoms): 110 to 2,167 s each on 16 vCPUs (AMD EPYC, Intel Xeon).", "HSE06 single point in our DFT code, 3 runs (166 atoms): 571 to 743 s each on 16 vCPUs (AMD EPYC)."]}